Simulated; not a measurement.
{"formula": "Ag4Bi3InS8", "space_group": "R-3m", "property": "Seebeck coefficient against doping and temperature", "of": {"carriers": "holes"}, "method": {"name": "Boltzmann equation at a constant relaxation time, on r²SCAN's bands with spin–orbit coupling", "program": "The DFT code and BoltzTraP2 26.3.1", "known_error": "In our tests on six undoped semimetals at 300 K, it had the wrong sign in four, and missed the measured coefficients by 9 to 177 μV/K. In later tests with the DFT code on ScAs and WSi₂, whose bands overlap by over 1 eV, it had the right signs, and missed their small coefficients by up to 7 μV/K. Our only test on a doped crystal whose bands overlap by over 0.1 eV in r²SCAN was Cu₃SbSe₄, which is really a semiconductor, and there it missed measured coefficients by up to 340 μV/K."}, "notes": ["BoltzTraP2 interpolated the bands from 776 k-points that symmetry leaves distinct, and misses further points near the edges by about 5 meV.", "Each mass is that of one parabolic band with as many holes and the same conductivity or Seebeck coefficient. Those are of the holes alone, and count the undoped crystal's own among them.", "The values without an axis are for grains of all orientations side by side.", "While one sign of carrier conducts, the coefficient depends on how the relaxation time changes with energy, and not on its length. The second set of values has scattering in proportion to the density of states, which in doped crystals missed measurements by more, nearly always falling short, and sometimes had the wrong sign. Among undoped semimetals it had the measured sign in CoSi, NbP, NbAs, TaAs and ScAs, but on r²SCAN's bands not in Fe₂VAl.", "Doping only moves the Fermi level in the static crystal's bands, which is crude at 10²¹ per cm³. Phonon drag and polarons are left out, and whether the crystal can be so doped or so heated isn't calculated.", "The remaining notes are on the crystal's structure and ground state.", "r²SCAN puts Cu's and Ag's filled d levels too high, so such a compound's gap is typically 0.6 to 1.1 eV too narrow, and can close."], "caution": "Some of these results are doubtful; see the notes after them.", "structure": {"cell": {"a": 7.938, "c": 19.074}, "sites": [["Ag", "3a", 0, 0, 0], ["Ag", "9e", 0.5, 0, 0], ["Bi", "9d", 0.5, 0, 0.5], ["In", "3b", 0, 0, 0.5], ["S", "6c", 0, 0, 0.2526], ["S", "18h", 0.1592, 0.8408, 0.5831]], "relaxed_in": "r²SCAN", "starting_structure": "a calculated one from the Alexandria database"}, "values": {"net_doping_per_cm3": [1e+18, 1e+19, 1e+20, 1e+21], "seebeck_coefficient_microvolt_per_K": {"300 K": [42, 44, 56, 70], "600 K": [51, 55, 87, 103], "900 K": [52, 56, 90, 125]}, "seebeck_coefficient_with_scattering_by_density_of_states_microvolt_per_K": {"300 K": [-84, -82, -56, 39], "600 K": [-86, -88, -96, 20], "900 K": [-74, -75, -86, -21]}, "seebeck_coefficient_by_axis_microvolt_per_K": {"a": {"300 K": [42, 44, 55, 71], "600 K": [50, 54, 85, 104], "900 K": [51, 55, 89, 126]}, "c": {"300 K": [41, 44, 61, 69], "600 K": [53, 58, 91, 102], "900 K": [53, 58, 92, 123]}}, "conductivity_over_relaxation_time_1e18_per_ohm_m_s": {"300 K": [13, 13, 17, 55], "600 K": [15, 16, 18, 56], "900 K": [19, 19, 21, 57]}, "conductivity_over_relaxation_time_by_axis_1e18_per_ohm_m_s": {"a": {"300 K": [14, 14, 18, 57], "600 K": [16, 17, 19, 59], "900 K": [20, 20, 23, 60]}, "c": {"300 K": [11, 11, 14, 52], "600 K": [13, 14, 16, 52], "900 K": [17, 17, 19, 52]}}, "undoped_seebeck_coefficient_microvolt_per_K": {"300 K": 41, "600 K": 50, "900 K": 51}, "undoped_seebeck_coefficient_with_scattering_by_density_of_states_microvolt_per_K": {"300 K": -85, "600 K": -86, "900 K": -74}, "undoped_seebeck_coefficient_by_axis_microvolt_per_K": {"a": {"300 K": 41, "600 K": 49, "900 K": 51}, "c": {"300 K": 41, "600 K": 52, "900 K": 53}}, "undoped_conductivity_over_relaxation_time_1e18_per_ohm_m_s": {"300 K": 13, "600 K": 15, "900 K": 19}, "undoped_conductivity_over_relaxation_time_by_axis_1e18_per_ohm_m_s": {"a": {"300 K": 14, "600 K": 16, "900 K": 20}, "c": {"300 K": 11, "600 K": 13, "900 K": 17}}, "undoped_carriers_of_each_sign_per_cm3": {"300 K": 7e+19, "600 K": 9e+19, "900 K": 1.2e+20}, "fermi_level_below_the_valence_band_top_eV": {"300 K": [0.05, 0.05, 0.08, 0.22], "600 K": [0.01, 0.01, 0.05, 0.21], "900 K": [-0.04, -0.03, 0.01, 0.19]}, "conductivity_mass_in_electron_masses": {"300 K": [0.38, 0.38, 0.41, 0.53], "600 K": [0.45, 0.45, 0.47, 0.53], "900 K": [0.5, 0.5, 0.5, 0.54]}, "seebeck_mass_in_electron_masses": {"300 K": [1.2, 1.2, 1.2, 2.6], "600 K": [1.6, 1.6, 1.7, 2.2], "900 K": [1.8, 1.8, 1.8, 2.0]}, "highest_power_factor_over_relaxation_time_1e10_W_per_m_K2_s": {"300 K": 27, "600 K": 60, "900 K": 89}, "doping_at_that_power_factor_per_cm3": {"300 K": 1e+21, "600 K": 1e+21, "900 K": 1e+21}, "seebeck_coefficient_at_that_power_factor_microvolt_per_K": {"300 K": 70, "600 K": 103, "900 K": 125}, "overlap_of_these_bands_eV": 0.3}, "ground_state": {"method": "r²SCAN", "program": "dft", "energy_above_hull_meV_per_atom": 28, "magnetic_order": "none"}, "notes_on_the_results": {"notes": ["The undoped crystal's own electrons and holes change the coefficient by 10 μV/K or more up to 10²⁰ per cm³ at 300 K, up to 10²¹ at 600 K and up to 10²¹ at 900 K, and the second set's often at heavier doping and lower temperature too. Those values hang on the overlap, and on giving electrons and holes the same relaxation time. r²SCAN can close a real gap. HSE06 gives these bands a gap of 0.06 eV.", "The bands have an overlap of 0.30 eV, against an overlap of 0.29 eV without spin–orbit coupling. A narrow gap or an overlap can change much with the method, and these results with it.", "Within 0.3 eV of their top, the valence bands have maxima at the zone-boundary point k = (0, 0.5, 1) (one valley) and at the zone-boundary point k = (0, 0.5, 1) (2 valleys, 0.02 eV lower). Here k is in the reciprocal axes of the conventional cell. Valleys with a barrier of under 15 meV between them count as one.", "If the real crystal has a gap, even HSE06 may leave it too narrow or closed, since the structure was relaxed without one, which can move the bonds that set it.", "The undoped values hang on the overlap, and the coefficient above all on the assumption that electrons and holes have the same relaxation time. At 300, 600 and 900 K the two sets disagree even in its sign, so the bands alone don't settle it.", "The highest power factor is sought among the dopings of 10¹⁷ to 10²¹ per cm³ that give the coefficient the carriers' own sign, and leave the Fermi level within 0.5 eV of the overlap. At 300, 600 and 900 K it is still rising at one of those limits. At 300 K its coefficient is under 100 μV/K in size, so the carriers' own conduction of heat would leave a poor thermoelectric.", "The remaining notes are on the crystal's structure and ground state.", "The crystal's relaxation began in space group C2/m with 16 atoms in the primitive cell, and ended within 0.03 Å of the higher symmetry of space group R-3m."]}, "run_times": {"this_property": ["r²SCAN+SOC single point with band energies, 7 runs (16 atoms, 162 k-points): from 1.7 min (bands at 37 k-points) to 3.7 min (bands at 135 k-points) on 16 vCPUs (Intel Xeon), summing to 17 min.", "BoltzTraP2, band interpolation and Boltzmann transport (16 atoms, 12 bands, 776 irreducible k-points): 27 s on 4 vCPUs (AMD EPYC).", "BoltzTraP2, band interpolation and search for valleys (16 atoms, 12 bands, 776 irreducible k-points): 22 s on 4 vCPUs (AMD EPYC).", "Together these used 4.7 vCPU-hours."]}}